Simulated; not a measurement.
{"formula": "TlAsO3", "space_group": "P-31c", "property": "refractive index and optical absorption", "method": {"name": "r²SCAN+rVV10 by independent particles, moved to HSE06's gap, without excitons, local fields, phonons or spin–orbit coupling", "program": "dft", "known_error": "In our tests on 54 crystals with direct gaps over 1.2 eV, it missed the refractive index measured below the gap by 3% on average, while Abbe numbers were about a quarter too high, and absorption near the edge was often only half the measured."}, "notes": ["Local fields would lower the index and the absorption most for light polarised perpendicular to its layers. In our tests on four layered semiconductors, that index less the one within the layers was 0.2 to 0.6 too high, so a large birefringence may be half the real one, and a small one many times too small or of the wrong sign. If p, d or f levels of Tl form a band edge, spin–orbit coupling mixes them, which can shrink the spread between polarisations.", "The onsets share the error of HSE06's gap. In our tests on 150 semiconductors to which it gave 1 to 4 eV, HSE06 missed the measured gap by 0.3 eV on average, and was up to about 1 eV too narrow in ionic ones.", "The remaining notes are on the crystal's structure and ground state.", "The gap in r²SCAN+rVV10 is typically 20 to 30% too narrow, by our tests.", "With spin–orbit coupling a gap in r²SCAN+rVV10 is usually too narrow, so it needn't be nearer the real one than the gap without."], "caution": "Some of these results are doubtful; see the notes after them.", "structure": {"cell": {"a": 4.878, "c": 15.097}, "sites": [["Tl", "4f", "1/3", "2/3", 0.5728], ["As", "2a", 0, 0, 0.25], ["As", "2c", "1/3", "2/3", 0.25], ["O", "12i", 0.0488, 0.3333, 0.1816]], "relaxed_in": "r²SCAN+rVV10", "starting_structure": "a calculated one from the Alexandria database"}, "values": {"refractive_index_at_long_wavelengths": 2.09, "electronic_permittivity": 4.35, "refractive_index_at_589_nm": 2.17, "refractive_index_at_589_nm_by_polarisation": {"across c": 2.16, "along c": 2.18}, "birefringence_at_long_wavelengths": 0.014, "birefringence_at_589_nm": 0.017, "abbe_number": 18, "onset_of_direct_absorption_at_1_per_μm_eV": 3.53, "onset_above_band_gap_eV": 0.58, "onset_of_direct_absorption_at_10_per_μm_eV": 4.17, "direct_absorption_at_589_nm_per_μm": 0, "efficiency_of_an_ideal_solar_cell_0.5_μm_thick_by_direct_absorption_percent": 0.9}, "ground_state": {"method": "r²SCAN+rVV10", "program": "dft", "energy_above_hull_meV_per_atom": 0, "magnetic_order": "none"}, "notes_on_the_results": {"notes": ["Every transition is moved up by 0.59 eV, which makes the least direct gap 3.48 eV, as in HSE06. The band gap in HSE06 is 2.95 eV, and without phonons nothing is absorbed between the two.", "The transition across r²SCAN+rVV10's least direct gap, at Γ, is allowed: its Kane energy 2|p|²/m is 3.03 eV, as a mean over polarisations (0.00 across c and 9.1 along c).", "Some polarisation reaches 1 per μm at 3.48 eV, and at 4.10 eV all of them do, a spread of 0.62 eV. By axis, it is first reached at 4.10 eV across c and 3.48 eV along c.", "Up to 10 eV, the mean ε₂, smoothed by 0.1 eV, has peaks of 4.9 at 4.5 eV and 6.1 at 6.6 eV.", "Sunlight (AM1.5G) offers 2.1 mA/cm² above the band gap of 2.95 eV, of which a film 500 nm thick on a mirror, with no reflection at its front, absorbs 0.4 by direct transitions. With only the radiative loss of a perfect absorber with that gap, a film's efficiency would be 0.9%. With so indirect a gap a real film also absorbs with a phonon's help, as silicon does, and could be far more efficient.", "Spin–orbit coupling, which is left out, narrows the least direct gap by 0.16 eV, and may move the onsets by as much."]}, "run_times": {"this_property": ["HSE06 single point (20 atoms, 48 k-points): 27 s on 16 vCPUs (Intel Xeon).", "r²SCAN+rVV10 single point with independent-particle optics (20 atoms, 75 k-points, 157 bands, k·p interpolation between the k-points): 69 s on 4 vCPUs (Intel Xeon).", "r²SCAN+rVV10 single point with independent-particle optics (20 atoms, 75 k-points, 1 k-point for the optics, 33 empty bands): 38 s on 4 vCPUs (Intel Xeon).", "Together these used 14 vCPU-minutes."]}}